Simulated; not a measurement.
{"formula": "CoNiZnGe", "space_group": "F-43m", "property": "magnetic ground state among collinear orders", "method": {"name": "r²SCAN", "program": "dft", "known_error": "On metals of V to Ni other than oxides and halides in our tests, it told rightly whether a magnet has a net moment or is an antiferromagnet in 82 of 96, made strong magnets' net moments 14% too large on average, and gave moments to 13 of 22 that have no magnetic order. Its competing phases and elements may have used any of our builds. Put on one zero, their energies agreed within 0.13 meV per atom in nine of ten, but about one magnetic run in fifty ended in another state."}, "notes": ["The moments are spins alone, and a site's is that within a sphere whose radius is about 0.4 of its atom's shortest bond.", "The polarisation is averaged over about 0.1 eV.", "Moments that are too large can reverse the polarisation's sign, as they do in iron.", "r²SCAN puts the magnetic metals Cr, Fe and Co too low in energy beside many of their compounds, so one that has been made can seem unstable, most of all where that element is among its competing phases.", "In our tests r²SCAN made most magnetic metals' net moments too large, a few by over half. A weak moment can be several times too large, and even a large one may not be real."], "caution": "Some of these results are doubtful; see the notes after them.", "values": {"magnetic_order": "ferromagnetic", "kind_of_order_is_decided_in_this_method": true, "net_moment_μB_per_formula_unit": 1.43, "magnetisation_T": 0.35, "site_moments_μB": {"Co": 1.24, "Ni": 0.31}, "spin_polarisation_at_fermi_level_percent": 18, "list_of_orders": [{"order": "parallel spins", "energy_meV_per_magnetic_atom": 0}, {"order": "spins opposed in 2/3 of the Co–Co pairs at 4.06 Å and none at 5.74 Å", "energy_meV_per_magnetic_atom": 39}, {"order": "spins opposed in 1/3 of the Co–Co pairs at 4.06 Å and 1/3 at 5.74 Å", "energy_meV_per_magnetic_atom": 45}, {"order": "spins opposed in 2/3 of the Co–Co pairs at 4.06 Å and 1/3 at 5.74 Å", "energy_meV_per_magnetic_atom": 64}]}, "structure": {"cell": {"a": 5.742}, "sites": [["Co", "4a", 0, 0, 0], ["Ni", "4b", 0.5, 0.5, 0.5], ["Zn", "4c", 0.25, 0.25, 0.25], ["Ge", "4d", 0.75, 0.75, 0.75]], "relaxed_in": "r²SCAN", "starting_structure": "a calculated one from the Alexandria database"}, "ground_state": {"method": "r²SCAN", "program": "dft", "energy_above_hull_meV_per_atom": 51}, "notes_on_the_results": {"notes": ["By their coarse meshes of k-points, the list's energies can be several meV off.", "The crystal's relaxation began in space group I-4m2 with 4 atoms in the primitive cell, and ended within 0.03 Å of the higher symmetry of space group F-43m.", "This is the lowest state found from 11 collinear starts. The list's distances and energies, per Co, are from rougher runs with fewer k-points, on the structure relaxed from parallel spins. With the two compared states relaxed and with the full k-points, the best other state lies 37 meV per Co higher. The list leaves out further states, from +110 up."]}}